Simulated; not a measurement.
{"formula": "CsLu2Cu3Se5", "space_group": "Cmcm", "property": "electric field gradients and quadrupole couplings", "method": {"name": "r²SCAN", "program": "dft", "known_error": "In our tests on 74 crystals, 83 quadrupole couplings of various elements lay typically 10% from the measured ones, and within 25% four times in five, though small ones can be far off."}, "notes": ["The gradients are for atoms at rest. Vzz is the tensor's principal value of largest size. A coupling is the size of eQVzz/h, for the isotope's tabulated quadrupole moment Q (Stone, IAEA, INDC(NDS)-0833, 2021). A site's number counts its element's sites in the structure's order.", "Spin–orbit coupling is left out, which can move the gradients at and beside Lu. In our tests it moved some heavy elements' by next to nothing, and Bi's in Bi₂Se₃ by over half.", "The remaining notes are on the crystal's structure and ground state.", "r²SCAN puts Cu's and Ag's filled d levels too high, so such a compound's gap is typically 0.6 to 1.1 eV too narrow, and can close."], "caution": "Some of these results are doubtful; see the notes after them.", "values": {"sites": {"Cs": {"Vzz_1e21_V_per_m2": 8.45, "asymmetry": 0.5, "isotope": "133Cs", "quadrupole_coupling_size_MHz": 0.701, "highest_NQR_line_MHz": 0.146}, "Lu": {"Vzz_1e21_V_per_m2": -5.94, "asymmetry": 0.44, "isotope": "175Lu", "quadrupole_coupling_size_MHz": 501, "highest_NQR_line_MHz": 105}, "Cu1": {"Vzz_1e21_V_per_m2": -6.34, "asymmetry": 0.33, "Vzz_axis": "along a", "isotope": "63Cu", "quadrupole_coupling_size_MHz": 33.7, "highest_NQR_line_MHz": 17.2}, "Cu2": {"Vzz_1e21_V_per_m2": -0.55, "asymmetry": 0.39, "Vzz_axis": "along a", "isotope": "63Cu", "quadrupole_coupling_size_MHz": 2.95, "highest_NQR_line_MHz": 1.51}, "Se1": {"Vzz_1e21_V_per_m2": 7.23, "asymmetry": 0.47}, "Se2": {"Vzz_1e21_V_per_m2": -11.3, "asymmetry": 0.82}, "Se3": {"Vzz_1e21_V_per_m2": 17.1, "asymmetry": 0.39}}}, "structure": {"cell": {"a": 4.068, "b": 14.576, "c": 17.123}, "sites": [["Cs", "4c", 0, 0.0608, 0.25], ["Lu", "8f", 0, 0.1936, 0.5922], ["Cu", "4c", 0, 0.3447, 0.25], ["Cu", "8f", 0, 0.4195, 0.5328], ["Se", "4c", 0, 0.762, 0.25], ["Se", "8f", 0, 0.1694, 0.0686], ["Se", "8f", 0, 0.4357, 0.1124]], "relaxed_in": "r²SCAN", "starting_structure": "a measured one from the Crystallography Open Database"}, "ground_state": {"method": "r²SCAN", "program": "dft", "energy_above_hull_meV_per_atom": 14, "magnetic_order": "none"}, "notes_on_the_results": {"notes": ["By Löwdin's projections, Cu1's d orbitals hold 9.82 electrons, and dxy + dx²−y² − (dxz + dyz)/2 − dz² is +0.02, with z along the axis of Vzz; Cu2's d orbitals hold 9.83 electrons, and dxy + dx²−y² − (dxz + dyz)/2 − dz² is −0.02, with z along the axis of Vzz. These counts move charge from anions to cations, so they compare only between sites with like neighbours, and to about 0.03 electron. A positive imbalance makes Vzz more positive, but uneven p orbitals, which aren't counted, often outweigh it.", "Where the asymmetry is near 1, Vzz's sign and axis say little."]}, "run_times": {"this_property": ["r²SCAN single point with electric field gradients (22 atoms, 96 k-points): 44 s on 16 vCPUs (Intel Xeon).", "r²SCAN single point (22 atoms, 96 k-points): 59 s on 16 vCPUs (Intel Xeon).", "Together these used 27 vCPU-minutes."]}}